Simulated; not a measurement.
{"formula": "NiSO4", "space_group": "P2_1/m", "property": "lattice thermal conductivity", "of": {"temperature_K": 300}, "method": {"name": "the phonons' Boltzmann equation with three-phonon, four-phonon and isotope scattering but none by spins, and wave-like tunnelling between branches, on forces from r²SCAN+U+rVV10", "program": "The DFT code, phono3py 4.13 and FourPhonon 1.3, with our own scripts for the force constants", "known_error": "In our test of r²SCAN+rVV10 near 300 K on 14 crystals of layers or chains, and none of molecules, it was typically a factor of 1.4 from the measured value, and mostly too high. None of those was a metal or a magnet, or held hydrogen."}, "notes": ["The crystal is taken as perfectly ordered, and any mixing of its elements on one kind of site, as in a solid solution, would usually lower the conductivity, and greatly if their masses differ widely.", "The conductivity is a mean over directions, for the perfect lattice as it is at 0 K, whether or not that survives to this temperature.", "The force constants were fitted to the forces in 118 randomly displaced supercells, with Born charges found by perturbation theory with PBEsol+U, on the crystal as relaxed in that, with a U of 6.2 eV on Ni.", "Across weak bonds the value is the least sure: in three layered crystals, other random supercells moved it by 11 to 24%, and the ratio of the best direction to the worst by up to 37%.", "The forces are those of the antiferromagnetic state that was calculated, at 0 K. Heat that the spins carry is left out, and so is their scattering of phonons. That scattering would lower the lattice's part, above all where the spins are disordered. In our test at 300 K, MnF₂, MnO and MnTe, and NiO and Fe₂O₃ with a U, came out at 0.7 to 1.4 times their measured conductivities, but Cr₂O₃ at 3.4 times.", "The strongest bonds set the cubic forces' share, which says little of a loosely held atom.", "The carriers' medians are weighted by the heat that each mode carries, and that of the free path needn't be the product of the other two. These medians follow whichever modes still carry the heat, so more scattering can raise them.", "The carriers' speed along a direction is only its part that way, and the figures that name no direction are of the mean.", "Branches are counted from the lowest at each wavevector.", "The phonons' mesh has 693 wavevectors, and a listed mode's share of the heat is that of all its equivalent wavevectors together. The modes nearest Γ also stand for the longer waves that the mesh misses, so their shares, and those of the lowest frequencies, depend on the mesh.", "Tunnelling between branches is in the conductivity, and is left out of the shares of the heat and of the medians.", "An element's sites are numbered in the order in which the structure lists them.", "The heat capacity and the diffusivity too are the vibrations' alone.", "Wavevectors q are in the reciprocal axes of the conventional cell.", "The remaining notes are on the crystal's structure and ground state.", "In our tests on oxides of divalent Mn or Ni, the gap in r²SCAN with a U was mostly too narrow, by up to 1.8 eV.", "r²SCAN+U+rVV10 can choose the wrong magnetic order, or give one to a crystal that really has none."], "structure": {"cell": {"a": 4.548, "b": 6.551, "c": 4.669, "beta": 99.59}, "sites": [["Ni", "2a", 0, 0, 0], ["S", "2e", 0.3856, 0.25, 0.8233], ["O", "2e", 0.2809, 0.25, 0.1184], ["O", "2e", 0.718, 0.25, 0.857], ["O", "4f", 0.2638, 0.0602, 0.6845]], "relaxed_in": "r²SCAN+U+rVV10 (U = 2.4 eV on Ni)", "starting_structure": "a calculated one from the Open Quantum Materials Database"}, "values": {"conductivity_W_per_m_K": 6.1, "conductivity_by_axis_W_per_m_K": {"a": 10, "b": 6.0, "c": 2.2}, "principal_conductivities_W_per_m_K": [2.0, 6.0, 10], "isotopically_pure_conductivity_W_per_m_K": 6.1, "conductivity_in_100_nm_grains_W_per_m_K": 4.4, "conductivity_by_axis_within_one_100_nm_grain_W_per_m_K": {"a": 7.2, "b": 4.9, "c": 1.5}, "frequency_below_which_heat_is_carried_in_100_nm_grains_cm-1": {"50%": 82, "90%": 203}, "percent_of_heat_by_the_lowest_three_branches_in_100_nm_grains": 68, "lattice_thermal_diffusivity_mm2_per_s": 2.6, "isochoric_heat_capacity_MJ_per_m3_K": 2.35, "heat_carriers": {"median_free_path_nm": 21, "median_speed_km_per_s": 2.8, "median_lifetime_ps": 6.7, "percent_of_heat_capacity_that_carries_half_the_heat": 1.9}, "heat_carriers_along_the_best_direction": {"median_speed_km_per_s": 2.7, "median_lifetime_ps": 6.4, "percent_of_heat_capacity_that_carries_half_the_heat": 0.98}, "heat_carriers_along_the_worst_direction": {"median_speed_km_per_s": 1.7, "median_lifetime_ps": 14, "percent_of_heat_capacity_that_carries_half_the_heat": 0.26}, "frequency_below_which_heat_is_carried_cm-1": {"50%": 66, "90%": 174}, "percent_of_heat_by_frequency_cm-1": {"0 to 25": 7, "25 to 50": 28, "50 to 75": 22, "75 to 100": 12, "100 to 125": 10, "125 to 150": 6, "150 to 175": 5, "175 to 200": 2, "200 to 225": 2, "225 to 250": 1, "over 250": 5}, "percent_of_heat_by_branch": {"1": 23, "2": 24, "3": 29, "4": 6, "5": 3, "6": 4, "7 to 36": 11}, "modes_that_carry_the_most_heat": [{"branch": 2, "at": "q = (0, 0, 1/9)", "equivalent_wavevectors": 2, "frequency_cm-1": 18, "speed_km_per_s": 3.6, "lifetime_ps": 99, "percent_of_heat": 4.0}, {"branch": 3, "at": "q = (1/11, 0, 0)", "equivalent_wavevectors": 2, "frequency_cm-1": 49, "speed_km_per_s": 7.1, "lifetime_ps": 27, "percent_of_heat": 3.4}, {"branch": 3, "at": "q = (1/11, 0, −1/9)", "equivalent_wavevectors": 2, "frequency_cm-1": 48, "speed_km_per_s": 6.3, "lifetime_ps": 28, "percent_of_heat": 3.0}, {"branch": 2, "at": "q = (1/11, 1/7, 0)", "equivalent_wavevectors": 4, "frequency_cm-1": 36, "speed_km_per_s": 3.5, "lifetime_ps": 39, "percent_of_heat": 2.2}, {"branch": 3, "at": "q = (0, 0, 1/9)", "equivalent_wavevectors": 2, "frequency_cm-1": 27, "speed_km_per_s": 3.4, "lifetime_ps": 48, "percent_of_heat": 1.7}, {"branch": 3, "at": "q = (0, 1/7, 0)", "equivalent_wavevectors": 2, "frequency_cm-1": 39, "speed_km_per_s": 5.0, "lifetime_ps": 23, "percent_of_heat": 1.6}, {"branch": 3, "at": "q = (0, 1/7, 1/9)", "equivalent_wavevectors": 4, "frequency_cm-1": 43, "speed_km_per_s": 4.6, "lifetime_ps": 14, "percent_of_heat": 1.5}, {"branch": 2, "at": "q = (1/11, 1/7, −1/9)", "equivalent_wavevectors": 4, "frequency_cm-1": 39, "speed_km_per_s": 3.4, "lifetime_ps": 26, "percent_of_heat": 1.4}], "heat_capacity_weighted_anharmonic_linewidth_percent_of_frequency": 1.9, "cubic_forces_at_classical_thermal_displacements_percent_of_harmonic": 13, "four_phonon_percent_of_heat_carrying_phonons_scattering": 8, "tunnelling_percent_of_conductivity": 3}, "ground_state": {"method": "r²SCAN+U+rVV10", "program": "dft", "energy_above_hull_meV_per_atom": 122, "magnetic_order": "antiferromagnetic"}, "notes_on_the_results": {"notes": ["The direction of the lowest principal value lies along the normal to a and b.", "The conductivity would be 10% higher without four-phonon scattering, and 2% lower in the relaxation-time approximation.", "Our own correction for the longest sound waves, which phono3py's mesh samples poorly, gives 12% of the conductivity.", "The grains' walls are taken to scatter every phonon. The conductivity in grains includes 0.20 W/(m K) of tunnelling, which was calculated again with the walls' scattering added to the modes' widths. The values by axis within one grain include tunnelling.", "Tunnelling isn't calculated again for the mean values without four-phonon scattering and with one isotope of each element, but is held at 0.19 W/(m K).", "By the fitted force constants, the lowest optical mode at Γ is 121 cm⁻¹, moving the atoms mostly along c, with 79% of its kinetic energy on Ni and 20% on O (14% on O3); and the lowest mode of the waves that double the cell, at q = (0, 0, 1/2), is 43 cm⁻¹, moving the atoms mostly along b, with 41% of its kinetic energy on Ni, 40% on O (20% on O3 and 11% on O1) and 19% on S. A mode can be low because its atoms are heavy, so these shares needn't show which atom is held most loosely.", "A separate calculation of its harmonic spectrum, by frozen waves, found no imaginary mode at its own wavevectors.", "The remaining notes are on the crystal's structure and ground state.", "The crystal lies 122 meV per atom above another structure of this formula, a measured one (COD 2310561) in space group Cmcm."]}, "run_times": {"this_property": ["Drawing of randomly displaced supercells: 1 s on 4 vCPUs (AMD EPYC).", "r²SCAN+U+rVV10 single point, 122 runs (spin-polarised): from 6 s (36 atoms, 2×2×2 k-mesh) to 28 s (60 atoms, 12 k-points) on 16 vCPUs, summing to 31 min.", "PBEsol+U single point (12 atoms, 60 k-points, spin-polarised): 12 s on 4 vCPUs (Intel Xeon).", "PBEsol+U relaxation, 3 runs (12 atoms, spin-polarised): from 5 s (60 k-points, 2 steps) to 15 s (224 k-points, 2 steps) on 16 vCPUs, summing to 32 s.", "PBEsol+U single point with band energies, 2 runs (12 atoms, 224 k-points, spin-polarised): 9 s (bands at 76 k-points) and 24 s (bands at 202 k-points) on 16 vCPUs.", "PBEsol+U DFPT permittivity and Born charges with their ground state (12 atoms, 60 k-points, further k-points of its own for the field's response, spin-polarised): 37 s on 16 vCPUs (Intel Xeon).", "phono3py and FourPhonon, phonon Boltzmann transport with three-phonon scattering and randomly sampled four-phonon processes, after a fit of force constants to given forces (12 atoms, 693 three-phonon q-points): 6.5 min on 16 vCPUs (AMD EPYC).", "Together these used 10 vCPU-hours."]}}